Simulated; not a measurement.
{"material": "amorphous Si₀.₈Al₀.₂O₁.₃₈N₀.₃₅ on 4H-SiC", "family": "amorphous insulators on GaN and silicon carbide", "design": {"channel": "4H-SiC", "host": "Si", "guest": "Al", "share": 0.2, "nitrogen": 0.2}, "what": "one periodic stack of amorphous Si₀.₈Al₀.₂O₁.₃₈N₀.₃₅ and 4H-SiC(0001), with two interfaces", "formula": "Al8C120H24N16O64Si152", "method": "Quenched from the melt with the learned potential PET-MAD, and partly relaxed in r²SCAN with the channel's inner planes held. The barriers use this stack's line-up, HSE06 edges for the channel, and dielectric-dependent PBE0 edges for the vibrating glass. The channel is two mirrored halves, whose backs are capped with hydrogen and face each other across a gap.", "check_against_measurements": {"summary": "Barriers for holes were compared with 18 photoemission values from three groups, mostly of simple oxides on GaN. A change of insulator within one group's values was 0.63 eV off, against 1.03 eV for predicting no change, but among the metal oxides alone it was hardly better than predicting no change. Barriers for electrons failed the same check (1.6 eV off, no better than no change), and oxynitrides, the interface's own dipole and the other properties are unchecked.", "properties": {"barrier for holes": {"bar": "missed, with an error in a change of 0.63 eV, where 0.5 was allowed and predicting no change gives 1.03", "least_change_taken_as_resolved": "0.65 eV"}}, "failed": {"barrier for electrons": "an error in a change of 1.63 eV, against a bar of 0.50 and 1.60 for predicting no change"}}, "known_limit": "Against 12 measured cases on GaN and SiC, ten of this method's conduction edges were within about 0.8 eV, as often high as low. MgO's was about 3 eV too low, and that of an oxide of Al and Ti 1.5 eV too high. So a change in the barrier for electrons between insulators was no better than predicting none.", "caveats": ["By our own rule, a cell is partly crystallised if its cations' strongest Bragg peak is over half a perfect crystal's. Glassy ones have 0.15 to 0.4 of it, and some lie between.", "The hybrid's gaps of these glasses can miss those of real films by about 2 eV either way. Silica's is 9.9 eV against a measured 8.9 (Afanas'ev and Stesmans, 2000), and MgO's barriers on GaN are 2.3 eV for holes and 0.1 for electrons, against a measured 1.2 and 2.8 (Supardan and colleagues, 2019)."], "against_photoemission": "This very pair wasn't compared. In the check's SiO₂ on 4H-SiC, the insulator's conduction edge over the channel's valence edge is 0.13 eV above one group's measured value, and the barrier for holes is 0.88 eV above one group's measured value. Nitrogen moves the valence edge, and this design may miss by another amount.", "quench_ps": 13.8, "partly_crystallised": false, "strongest_bragg_peak_of_the_cations": 0.233, "barriers_ev": {"electrons": 2.772, "holes": 1.571}, "r2scan_gap_at_one_k_point_ev": 2.088, "largest_force_left_ev_angstrom": 0.07, "structure_from_learned_potential": {"lattice_angstrom": [[9.228, 5.328, 0.0], [-9.228, 5.328, 0.0], [0.0, 0.0, 45.671]], "sites_fractional": [["Si", 0.0022, 0.5047, 0.5982], ["Si", 0.1643, 0.8321, 0.6018], ["Si", 0.9928, 1.0, 0.6033], ["Si", 0.1655, 0.3403, 0.6002], ["Si", 0.3348, 0.6692, 0.599], ["Si", 0.3353, 0.1707, 0.6005], ["Si", 0.4963, 0.5, 0.5987], ["Si", 0.6719, 0.834, 0.6027], ["Si", 0.5056, 0.0075, 0.6003], ["Si", 0.6687, 0.3399, 0.5974], ["Si", 0.8361, 0.6672, 0.6013], ["Si", 0.8426, 0.1765, 0.5997], ["C", 0.1695, 0.6717, 0.5858], ["C", 0.3334, 0.0006, 0.5879], ["C", 0.1642, 0.1675, 0.5892], ["C", 0.3323, 0.5021, 0.5847], ["C", 0.5052, 0.8384, 0.5884], ["C", 0.4986, 0.3349, 0.585], ["C", 0.6686, 0.6674, 0.5877], ["C", 0.8325, 0.0027, 0.5872], ["C", 0.6715, 0.1715, 0.5862], ["C", 0.8352, 0.5042, 0.5853], ["C", 0.0002, 0.8373, 0.5878], ["C", 0.0028, 0.3394, 0.5848], ["Si", 0.1672, 0.6677, 0.5447], ["Si", 0.3328, 0.9995, 0.5455], ["Si", 0.1658, 0.1663, 0.546], ["Si", 0.3325, 0.4998, 0.5443], ["Si", 0.5016, 0.8346, 0.5456], ["Si", 0.4992, 0.3335, 0.5443], ["Si", 0.6675, 0.6672, 0.5455], ["Si", 0.8331, 0.0, 0.5455], ["Si", 0.6677, 0.1671, 0.5447], ["Si", 0.8336, 0.5011, 0.5443], ["Si", 0.0, 0.8344, 0.5457], ["Si", 0.0006, 0.3344, 0.5442], ["C", 0.1667, 0.5, 0.5312], ["C", 0.3333, 0.8333, 0.5312], ["C", 0.1667, 1.0, 0.5312], ["C", 0.3333, 0.3333, 0.5312], ["C", 0.5, 0.6667, 0.5312], ["C", 0.5, 0.1667, 0.5312], ["C", 0.6667, 0.5, 0.5312], ["C", 0.8333, 0.8333, 0.5312], ["C", 0.6667, 1.0, 0.5312], ["C", 0.8333, 0.3333, 0.5312], ["C", 0.0, 0.6667, 0.5312], ["C", 0.0, 0.1667, 0.5312], ["Si", 0.1667, 0.5, 0.4898], ["Si", 0.3333, 0.8333, 0.4898], ["Si", 0.1667, 1.0, 0.4898], ["Si", 0.3333, 0.3333, 0.4898], ["Si", 0.5, 0.6667, 0.4898], ["Si", 0.5, 0.1667, 0.4898], ["Si", 0.6667, 0.5, 0.4898], ["Si", 0.8333, 0.8333, 0.4898], ["Si", 0.6667, 1.0, 0.4898], ["Si", 0.8333, 0.3333, 0.4898], ["Si", 0.0, 0.6667, 0.4898], ["Si", 0.0, 0.1667, 0.4898], ["C", 0.1667, 0.6667, 0.476], ["C", 0.3333, 0.0, 0.476], ["C", 0.1667, 0.1667, 0.476], ["C", 0.3333, 0.5, 0.476], ["C", 0.5, 0.8333, 0.476], ["C", 0.5, 0.3333, 0.476], ["C", 0.6667, 0.6667, 0.476], ["C", 0.8333, 0.0, 0.476], ["C", 0.6667, 0.1667, 0.476], ["C", 0.8333, 0.5, 0.476], ["C", 0.0, 0.8333, 0.476], ["C", 0.0, 0.3333, 0.476], ["Si", 0.1667, 0.6667, 0.4346], ["Si", 0.3333, 0.0, 0.4346], ["Si", 0.1667, 0.1667, 0.4346], ["Si", 0.3333, 0.5, 0.4346], ["Si", 0.5, 0.8333, 0.4346], ["Si", 0.5, 0.3333, 0.4346], ["Si", 0.6667, 0.6667, 0.4346], ["Si", 0.8333, 0.0, 0.4346], ["Si", 0.6667, 0.1667, 0.4346], ["Si", 0.8333, 0.5, 0.4346], ["Si", 0.0, 0.8333, 0.4346], ["Si", 0.0, 0.3333, 0.4346], ["C", 1.0, 0.5, 0.421], ["C", 0.1667, 0.8333, 0.421], ["C", 0.0, 0.0, 0.421], ["C", 0.1667, 0.3333, 0.421], ["C", 0.3333, 0.6667, 0.421], ["C", 0.3333, 0.1667, 0.421], ["C", 0.5, 0.5, 0.421], ["C", 0.6667, 0.8333, 0.421], ["C", 0.5, 1.0, 0.421], ["C", 0.6667, 0.3333, 0.421], ["C", 0.8333, 0.6667, 0.421], ["C", 0.8333, 0.1667, 0.421], ["Si", 1.0, 0.5, 0.3795], ["Si", 0.1667, 0.8333, 0.3795], ["Si", 0.0, 0.0, 0.3795], ["Si", 0.1667, 0.3333, 0.3795], ["Si", 0.3333, 0.6667, 0.3795], ["Si", 0.3333, 0.1667, 0.3795], ["Si", 0.5, 0.5, 0.3795], ["Si", 0.6667, 0.8333, 0.3795], ["Si", 0.5, 1.0, 0.3795], ["Si", 0.6667, 0.3333, 0.3795], ["Si", 0.8333, 0.6667, 0.3795], ["Si", 0.8333, 0.1667, 0.3795], ["C", 0.1667, 0.6667, 0.3657], ["C", 0.3333, 0.0, 0.3657], ["C", 0.1667, 0.1667, 0.3657], ["C", 0.3333, 0.5, 0.3657], ["C", 0.5, 0.8333, 0.3657], ["C", 0.5, 0.3333, 0.3657], ["C", 0.6667, 0.6667, 0.3657], ["C", 0.8333, 0.0, 0.3657], ["C", 0.6667, 0.1667, 0.3657], ["C", 0.8333, 0.5, 0.3657], ["C", 0.0, 0.8333, 0.3657], ["C", 0.0, 0.3333, 0.3657], ["H", 0.1667, 0.6667, 0.3423], ["H", 0.3333, 0.0, 0.3423], ["H", 0.1667, 0.1667, 0.3423], ["H", 0.3333, 0.5, 0.3423], ["H", 0.5, 0.8333, 0.3423], ["H", 0.5, 0.3333, 0.3423], ["H", 0.6667, 0.6667, 0.3423], ["H", 0.8333, 0.0, 0.3423], ["H", 0.6667, 0.1667, 0.3423], ["H", 0.8333, 0.5, 0.3423], ["H", 0.0, 0.8333, 0.3423], ["H", 0.0, 0.3333, 0.3423], ["Si", 0.0046, 0.5055, 0.0019], ["Si", 0.1668, 0.8373, 0.0029], ["Si", 0.9999, 0.0074, 0.0022], ["Si", 0.1681, 0.3361, 0.0013], ["Si", 0.3326, 0.6642, 0.9998], ["Si", 0.3304, 0.1698, 0.9995], ["Si", 0.5061, 0.5042, 0.9966], ["Si", 0.6719, 0.8373, 0.001], ["Si", 0.5011, 0.003, 0.9993], ["Si", 0.6693, 0.3373, 0.9987], ["Si", 0.8365, 0.6732, 0.001], ["Si", 0.8315, 0.1753, 0.997], ["C", 0.1699, 0.671, 0.0148], ["C", 0.3357, 0.0041, 0.0135], ["C", 0.1685, 0.1717, 0.0153], ["C", 0.3377, 0.5018, 0.0133], ["C", 0.5001, 0.8347, 0.012], ["C", 0.5015, 0.336, 0.0118], ["C", 0.6678, 0.6684, 0.0143], ["C", 0.8327, 0.0087, 0.0135], ["C", 0.6663, 0.1693, 0.0129], ["C", 0.8362, 0.5038, 0.0134], ["C", 0.0016, 0.8391, 0.015], ["C", 0.9995, 0.3361, 0.0134], ["Si", 0.1674, 0.6671, 0.0559], ["Si", 0.3343, 0.0013, 0.0553], ["Si", 0.1675, 0.168, 0.0558], ["Si", 0.335, 0.5003, 0.0548], ["Si", 0.4998, 0.8334, 0.0547], ["Si", 0.5002, 0.3343, 0.0542], ["Si", 0.6663, 0.6662, 0.0551], ["Si", 0.833, 0.0023, 0.0551], ["Si", 0.6667, 0.167, 0.0547], ["Si", 0.8334, 0.5004, 0.0551], ["Si", 0.9999, 0.8342, 0.0559], ["Si", 0.9992, 0.333, 0.0551], ["C", 0.1667, 0.5, 0.0688], ["C", 0.3333, 0.8333, 0.0688], ["C", 0.1667, 1.0, 0.0688], ["C", 0.3333, 0.3333, 0.0688], ["C", 0.5, 0.6667, 0.0688], ["C", 0.5, 0.1667, 0.0688], ["C", 0.6667, 0.5, 0.0688], ["C", 0.8333, 0.8333, 0.0688], ["C", 0.6667, 1.0, 0.0688], ["C", 0.8333, 0.3333, 0.0688], ["C", 0.0, 0.6667, 0.0688], ["C", 0.0, 0.1667, 0.0688], ["Si", 0.1667, 0.5, 0.1103], ["Si", 0.3333, 0.8333, 0.1103], ["Si", 0.1667, 1.0, 0.1103], ["Si", 0.3333, 0.3333, 0.1103], ["Si", 0.5, 0.6667, 0.1103], ["Si", 0.5, 0.1667, 0.1103], ["Si", 0.6667, 0.5, 0.1103], ["Si", 0.8333, 0.8333, 0.1103], ["Si", 0.6667, 1.0, 0.1103], ["Si", 0.8333, 0.3333, 0.1103], ["Si", 0.0, 0.6667, 0.1103], ["Si", 0.0, 0.1667, 0.1103], ["C", 0.1667, 0.6667, 0.1241], ["C", 0.3333, 0.0, 0.1241], ["C", 0.1667, 0.1667, 0.1241], ["C", 0.3333, 0.5, 0.1241], ["C", 0.5, 0.8333, 0.1241], ["C", 0.5, 0.3333, 0.1241], ["C", 0.6667, 0.6667, 0.1241], ["C", 0.8333, 0.0, 0.1241], ["C", 0.6667, 0.1667, 0.1241], ["C", 0.8333, 0.5, 0.1241], ["C", 0.0, 0.8333, 0.1241], ["C", 0.0, 0.3333, 0.1241], ["Si", 0.1667, 0.6667, 0.1654], ["Si", 0.3333, 0.0, 0.1654], ["Si", 0.1667, 0.1667, 0.1654], ["Si", 0.3333, 0.5, 0.1654], ["Si", 0.5, 0.8333, 0.1654], ["Si", 0.5, 0.3333, 0.1654], ["Si", 0.6667, 0.6667, 0.1654], ["Si", 0.8333, 0.0, 0.1654], ["Si", 0.6667, 0.1667, 0.1654], ["Si", 0.8333, 0.5, 0.1654], ["Si", 0.0, 0.8333, 0.1654], ["Si", 0.0, 0.3333, 0.1654], ["C", 1.0, 0.5, 0.1791], ["C", 0.1667, 0.8333, 0.1791], ["C", 0.0, 0.0, 0.1791], ["C", 0.1667, 0.3333, 0.1791], ["C", 0.3333, 0.6667, 0.1791], ["C", 0.3333, 0.1667, 0.1791], ["C", 0.5, 0.5, 0.1791], ["C", 0.6667, 0.8333, 0.1791], ["C", 0.5, 1.0, 0.1791], ["C", 0.6667, 0.3333, 0.1791], ["C", 0.8333, 0.6667, 0.1791], ["C", 0.8333, 0.1667, 0.1791], ["Si", 1.0, 0.5, 0.2205], ["Si", 0.1667, 0.8333, 0.2205], ["Si", 0.0, 0.0, 0.2205], ["Si", 0.1667, 0.3333, 0.2205], ["Si", 0.3333, 0.6667, 0.2205], ["Si", 0.3333, 0.1667, 0.2205], ["Si", 0.5, 0.5, 0.2205], ["Si", 0.6667, 0.8333, 0.2205], ["Si", 0.5, 1.0, 0.2205], ["Si", 0.6667, 0.3333, 0.2205], ["Si", 0.8333, 0.6667, 0.2205], ["Si", 0.8333, 0.1667, 0.2205], ["C", 0.1667, 0.6667, 0.2343], ["C", 0.3333, 0.0, 0.2343], ["C", 0.1667, 0.1667, 0.2343], ["C", 0.3333, 0.5, 0.2343], ["C", 0.5, 0.8333, 0.2343], ["C", 0.5, 0.3333, 0.2343], ["C", 0.6667, 0.6667, 0.2343], ["C", 0.8333, 0.0, 0.2343], ["C", 0.6667, 0.1667, 0.2343], ["C", 0.8333, 0.5, 0.2343], ["C", 0.0, 0.8333, 0.2343], ["C", 0.0, 0.3333, 0.2343], ["H", 0.1667, 0.6667, 0.2578], ["H", 0.3333, 0.0, 0.2578], ["H", 0.1667, 0.1667, 0.2578], ["H", 0.3333, 0.5, 0.2578], ["H", 0.5, 0.8333, 0.2578], ["H", 0.5, 0.3333, 0.2578], ["H", 0.6667, 0.6667, 0.2578], ["H", 0.8333, 0.0, 0.2578], ["H", 0.6667, 0.1667, 0.2578], ["H", 0.8333, 0.5, 0.2578], ["H", 0.0, 0.8333, 0.2578], ["H", 0.0, 0.3333, 0.2578], ["O", 0.1135, 0.1151, 0.9182], ["O", 0.5684, 0.4615, 0.6953], ["O", 0.8518, 0.975, 0.8909], ["Si", 0.3609, 0.1488, 0.7923], ["Al", 0.5727, 0.272, 0.883], ["Si", 0.1504, 0.1675, 0.9512], ["O", 0.0064, 0.1099, 0.7409], ["O", 0.415, 0.054, 0.7744], ["Si", 0.467, 0.5282, 0.707], ["O", 0.0003, 0.5195, 0.6337], ["N", 0.1421, 0.4938, 0.913], ["O", 0.5891, 0.8978, 0.9135], ["Si", 0.8184, 0.937, 0.6625], ["Al", 0.0019, 0.6845, 0.9489], ["N", 0.9495, 0.8797, 0.7839], ["O", 0.3049, 0.6333, 0.9642], ["O", 0.7473, 0.03, 0.6749], ["Si", 0.8461, 0.6823, 0.7744], ["O", 0.4853, 0.2888, 0.8074], ["N", 0.297, 0.1495, 0.9622], ["O", 0.544, 0.5146, 0.8494], ["O", 0.0377, 0.6821, 0.9132], ["O", 0.7701, 0.4026, 0.7154], ["N", 0.6574, 0.6863, 0.9145], ["Si", 0.5171, 0.1999, 0.6487], ["O", 0.5382, 0.946, 0.7379], ["O", 0.8656, 0.4066, 0.917], ["Al", 0.2302, 0.5079, 0.7426], ["Al", 0.0122, 0.5036, 0.773], ["Si", 0.9362, 0.466, 0.7041], ["O", 0.6538, 0.3374, 0.633], ["O", 0.9614, 0.9917, 0.6392], ["O", 0.9722, 0.6416, 0.7723], ["Si", 0.5197, 0.4983, 0.921], ["N", 0.1605, 0.3321, 0.9629], ["O", 0.8193, 0.1983, 0.9607], ["Si", 0.3339, 0.5098, 0.6476], ["Si", 0.0109, 0.2815, 0.6592], ["Si", 0.5224, 0.9981, 0.9212], ["N", 0.2324, 0.0289, 0.8181], ["O", 0.6854, 0.3403, 0.9632], ["O", 0.858, 0.6615, 0.6372], ["Si", 0.7507, 0.2771, 0.938], ["Si", 0.0096, 0.5301, 0.8999], ["Al", 0.8587, 0.3821, 0.8414], ["N", 0.1917, 0.5321, 0.7802], ["O", 0.422, 0.8233, 0.7866], ["O", 0.3132, 0.6768, 0.7271], ["O", 0.1011, 0.0288, 0.8658], ["O", 0.2075, 0.1233, 0.7123], ["N", 0.8816, 0.904, 0.697], ["O", 0.0398, 0.1829, 0.6823], ["O", 0.3479, 0.4289, 0.9129], ["Si", 0.9981, 0.6539, 0.6508], ["Si", 0.028, 0.0933, 0.8875], ["O", 0.2652, 0.1833, 0.7693], ["O", 0.3188, 0.541, 0.8658], ["Si", 0.9122, 0.0088, 0.7681], ["N", 0.0035, 0.5394, 0.8627], ["O", 0.3641, 0.1779, 0.6363], ["O", 0.4673, 0.4923, 0.634], ["O", 0.8198, 0.2007, 0.8396], ["Si", 0.4765, 0.6177, 0.8488], ["Si", 0.167, 0.4894, 0.9492], ["N", 0.3389, 0.4181, 0.7328], ["Si", 0.2486, 0.0229, 0.8568], ["Si", 0.1147, 0.7085, 0.8473], ["Si", 0.5978, 0.3305, 0.7067], ["Si", 0.7506, 0.7996, 0.7245], ["O", 0.4356, 0.6365, 0.8161], ["O", 0.6902, 0.8332, 0.9657], ["O", 0.4544, 0.8641, 0.6856], ["O", 0.9621, 0.3671, 0.6811], ["O", 0.6917, 0.3707, 0.851], ["Si", 0.0696, 0.8957, 0.8085], ["Si", 0.2256, 0.4264, 0.8907], ["O", 0.1622, 0.8337, 0.9659], ["O", 0.7882, 0.6859, 0.7415], ["O", 0.5923, 0.7745, 0.8641], ["O", 0.9876, 0.6185, 0.6856], ["O", 0.7596, 0.9038, 0.7523], ["Si", 0.3192, 0.2485, 0.7363], ["O", 0.0076, 0.0333, 0.9672], ["N", 0.1671, 0.366, 0.6379], ["O", 0.0266, 0.4656, 0.7338], ["O", 0.5201, 0.0461, 0.6367], ["O", 0.4827, 0.0021, 0.9626], ["O", 0.5713, 0.3953, 0.9075], ["O", 0.6627, 0.0879, 0.7884], ["O", 0.0946, 0.2669, 0.8792], ["Si", 0.467, 0.8003, 0.7163], ["O", 0.2258, 0.6974, 0.8259], ["O", 0.21, 0.8581, 0.8657], ["N", 0.5414, 0.5325, 0.9596], ["O", 0.3552, 0.5213, 0.6817], ["O", 0.3406, 0.656, 0.6345], ["Al", 0.586, 0.0312, 0.6752], ["O", 0.3538, 0.9423, 0.9163], ["Si", 0.3149, 0.6661, 0.8007], ["Si", 0.0356, 0.0744, 0.7074], ["Al", 0.3105, 0.9936, 0.9487], ["O", 0.7283, 0.5807, 0.7983], ["O", 0.8831, 0.3659, 0.7989], ["Si", 0.6798, 0.8362, 0.8947], ["O", 0.0094, 0.7532, 0.8282], ["O", 0.0303, 0.5236, 0.9649], ["O", 0.1403, 0.8026, 0.6378], ["O", 0.4813, 0.2655, 0.7334], ["O", 0.9171, 0.1196, 0.793], ["O", 0.3995, 0.147, 0.869], ["O", 0.6898, 0.8275, 0.6386], ["Al", 0.6145, 0.4469, 0.8238], ["Si", 0.6983, 0.6969, 0.9508], ["N", 0.8463, 0.6882, 0.9635], ["Si", 0.816, 0.1841, 0.8045], ["Si", 0.5118, 0.9776, 0.7714], ["N", 0.5599, 0.1913, 0.6831], ["N", 0.6278, 0.1718, 0.9124], ["O", 0.88, 0.2041, 0.6347], ["N", 0.5735, 0.7134, 0.7142]]}, "structure_after_r2scan": {"lattice_angstrom": [[9.228, 5.328, 0.0], [-9.228, 5.328, 0.0], [0.0, 0.0, 45.671]], "sites_fractional": [["Si", 0.0003, 0.5012, 0.5981], ["Si", 0.1624, 0.8285, 0.6017], ["Si", 0.991, 0.9962, 0.6031], ["Si", 0.1635, 0.3361, 0.6001], ["Si", 0.333, 0.6655, 0.5992], ["Si", 0.3344, 0.1676, 0.6005], ["Si", 0.4949, 0.497, 0.5986], ["Si", 0.67, 0.8307, 0.6024], ["Si", 0.5038, 0.0037, 0.6001], ["Si", 0.6669, 0.3362, 0.5977], ["Si", 0.8345, 0.664, 0.6012], ["Si", 0.8407, 0.1725, 0.5995], ["C", 0.1682, 0.6684, 0.5858], ["C", 0.3317, 0.9974, 0.5879], ["C", 0.1632, 0.1643, 0.5892], ["C", 0.3308, 0.4991, 0.5846], ["C", 0.5032, 0.835, 0.5883], ["C", 0.4977, 0.3326, 0.5851], ["C", 0.667, 0.6643, 0.5876], ["C", 0.8311, 0.9996, 0.5869], ["C", 0.67, 0.1683, 0.5862], ["C", 0.8331, 0.5006, 0.5852], ["C", 0.9988, 0.8344, 0.5877], ["C", 0.001, 0.3362, 0.5848], ["Si", 0.1672, 0.6673, 0.5448], ["Si", 0.3324, 0.9989, 0.5456], ["Si", 0.1657, 0.1658, 0.5461], ["Si", 0.3322, 0.4994, 0.5443], ["Si", 0.5012, 0.8342, 0.5457], ["Si", 0.4992, 0.3333, 0.5445], ["Si", 0.6673, 0.6665, 0.5455], ["Si", 0.8328, 0.9996, 0.5455], ["Si", 0.6677, 0.1668, 0.5449], ["Si", 0.8331, 0.5004, 0.5445], ["Si", 0.9998, 0.834, 0.5458], ["Si", 0.0005, 0.3342, 0.5443], ["C", 0.1667, 0.5, 0.5312], ["C", 0.3333, 0.8333, 0.5312], ["C", 0.1667, 1.0, 0.5312], ["C", 0.3333, 0.3333, 0.5312], ["C", 0.5, 0.6667, 0.5312], ["C", 0.5, 0.1667, 0.5312], ["C", 0.6667, 0.5, 0.5312], ["C", 0.8333, 0.8333, 0.5312], ["C", 0.6667, 1.0, 0.5312], ["C", 0.8333, 0.3333, 0.5312], ["C", 0.0, 0.6667, 0.5312], ["C", 0.0, 0.1667, 0.5312], ["Si", 0.1667, 0.5, 0.4898], ["Si", 0.3333, 0.8333, 0.4898], ["Si", 0.1667, 1.0, 0.4898], ["Si", 0.3333, 0.3333, 0.4898], ["Si", 0.5, 0.6667, 0.4898], ["Si", 0.5, 0.1667, 0.4898], ["Si", 0.6667, 0.5, 0.4898], ["Si", 0.8333, 0.8333, 0.4898], ["Si", 0.6667, 1.0, 0.4898], ["Si", 0.8333, 0.3333, 0.4898], ["Si", 0.0, 0.6667, 0.4898], ["Si", 0.0, 0.1667, 0.4898], ["C", 0.1667, 0.6667, 0.476], ["C", 0.3333, 0.0, 0.476], ["C", 0.1667, 0.1667, 0.476], ["C", 0.3333, 0.5, 0.476], ["C", 0.5, 0.8333, 0.476], ["C", 0.5, 0.3333, 0.476], ["C", 0.6667, 0.6667, 0.476], ["C", 0.8333, 0.0, 0.476], ["C", 0.6667, 0.1667, 0.476], ["C", 0.8333, 0.5, 0.476], ["C", 0.0, 0.8333, 0.476], ["C", 0.0, 0.3333, 0.476], ["Si", 0.1667, 0.6667, 0.4346], ["Si", 0.3333, 0.0, 0.4346], ["Si", 0.1667, 0.1667, 0.4346], ["Si", 0.3333, 0.5, 0.4346], ["Si", 0.5, 0.8333, 0.4346], ["Si", 0.5, 0.3333, 0.4346], ["Si", 0.6667, 0.6667, 0.4346], ["Si", 0.8333, 0.0, 0.4346], ["Si", 0.6667, 0.1667, 0.4346], ["Si", 0.8333, 0.5, 0.4346], ["Si", 0.0, 0.8333, 0.4346], ["Si", 0.0, 0.3333, 0.4346], ["C", 1.0, 0.5, 0.421], ["C", 0.1667, 0.8333, 0.421], ["C", 0.0, 0.0, 0.421], ["C", 0.1667, 0.3333, 0.421], ["C", 0.3333, 0.6667, 0.421], ["C", 0.3333, 0.1667, 0.421], ["C", 0.5, 0.5, 0.421], ["C", 0.6667, 0.8333, 0.421], ["C", 0.5, 1.0, 0.421], ["C", 0.6667, 0.3333, 0.421], ["C", 0.8333, 0.6667, 0.421], ["C", 0.8333, 0.1667, 0.421], ["Si", 1.0, 0.5, 0.3795], ["Si", 0.1667, 0.8333, 0.3795], ["Si", 0.0, 0.0, 0.3795], ["Si", 0.1667, 0.3333, 0.3795], ["Si", 0.3333, 0.6667, 0.3795], ["Si", 0.3333, 0.1667, 0.3795], ["Si", 0.5, 0.5, 0.3795], ["Si", 0.6667, 0.8333, 0.3795], ["Si", 0.5, 1.0, 0.3795], ["Si", 0.6667, 0.3333, 0.3795], ["Si", 0.8333, 0.6667, 0.3795], ["Si", 0.8333, 0.1667, 0.3795], ["C", 0.1667, 0.6667, 0.3657], ["C", 0.3333, 0.0, 0.3657], ["C", 0.1667, 0.1667, 0.3657], ["C", 0.3333, 0.5, 0.3657], ["C", 0.5, 0.8333, 0.3657], ["C", 0.5, 0.3333, 0.3657], ["C", 0.6667, 0.6667, 0.3657], ["C", 0.8333, 0.0, 0.3657], ["C", 0.6667, 0.1667, 0.3657], ["C", 0.8333, 0.5, 0.3657], ["C", 0.0, 0.8333, 0.3657], ["C", 0.0, 0.3333, 0.3657], ["H", 0.1667, 0.6667, 0.3423], ["H", 0.3333, 0.0, 0.3423], ["H", 0.1667, 0.1667, 0.3423], ["H", 0.3333, 0.5, 0.3423], ["H", 0.5, 0.8333, 0.3423], ["H", 0.5, 0.3333, 0.3423], ["H", 0.6667, 0.6667, 0.3423], ["H", 0.8333, 0.0, 0.3423], ["H", 0.6667, 0.1667, 0.3423], ["H", 0.8333, 0.5, 0.3423], ["H", 0.0, 0.8333, 0.3423], ["H", 0.0, 0.3333, 0.3423], ["Si", 0.0031, 0.5013, 0.0018], ["Si", 0.1652, 0.8333, 0.0026], ["Si", 0.9984, 0.0038, 0.002], ["Si", 0.1666, 0.3321, 0.0011], ["Si", 0.3309, 0.6605, 0.9996], ["Si", 0.3291, 0.1657, 0.9992], ["Si", 0.5045, 0.5002, 0.9967], ["Si", 0.6705, 0.8333, 0.0005], ["Si", 0.4999, 0.999, 0.9991], ["Si", 0.668, 0.3333, 0.9985], ["Si", 0.8354, 0.6697, 0.0007], ["Si", 0.8296, 0.1707, 0.9971], ["C", 0.1684, 0.6677, 0.0147], ["C", 0.3344, 0.0003, 0.0134], ["C", 0.1672, 0.1681, 0.0152], ["C", 0.3362, 0.4985, 0.0133], ["C", 0.4993, 0.8312, 0.0118], ["C", 0.5003, 0.3323, 0.0117], ["C", 0.6667, 0.6652, 0.0142], ["C", 0.831, 0.0044, 0.0134], ["C", 0.6646, 0.1657, 0.0129], ["C", 0.8348, 0.5004, 0.0133], ["C", 0.0005, 0.8361, 0.0148], ["C", 0.9983, 0.3326, 0.0133], ["Si", 0.1672, 0.6668, 0.0557], ["Si", 0.334, 0.0008, 0.0551], ["Si", 0.1674, 0.1676, 0.0557], ["Si", 0.3348, 0.4998, 0.0547], ["Si", 0.4997, 0.8328, 0.0545], ["Si", 0.4999, 0.3335, 0.0541], ["Si", 0.6662, 0.6658, 0.055], ["Si", 0.8327, 0.0017, 0.0549], ["Si", 0.6663, 0.1663, 0.0546], ["Si", 0.8333, 0.4999, 0.055], ["Si", 0.9998, 0.8339, 0.0557], ["Si", 0.999, 0.3325, 0.055], ["C", 0.1667, 0.5, 0.0688], ["C", 0.3333, 0.8333, 0.0688], ["C", 0.1667, 1.0, 0.0688], ["C", 0.3333, 0.3333, 0.0688], ["C", 0.5, 0.6667, 0.0688], ["C", 0.5, 0.1667, 0.0688], ["C", 0.6667, 0.5, 0.0688], ["C", 0.8333, 0.8333, 0.0688], ["C", 0.6667, 1.0, 0.0688], ["C", 0.8333, 0.3333, 0.0688], ["C", 0.0, 0.6667, 0.0688], ["C", 0.0, 0.1667, 0.0688], ["Si", 0.1667, 0.5, 0.1103], ["Si", 0.3333, 0.8333, 0.1103], ["Si", 0.1667, 1.0, 0.1103], ["Si", 0.3333, 0.3333, 0.1103], ["Si", 0.5, 0.6667, 0.1103], ["Si", 0.5, 0.1667, 0.1103], ["Si", 0.6667, 0.5, 0.1103], ["Si", 0.8333, 0.8333, 0.1103], ["Si", 0.6667, 1.0, 0.1103], ["Si", 0.8333, 0.3333, 0.1103], ["Si", 0.0, 0.6667, 0.1103], ["Si", 0.0, 0.1667, 0.1103], ["C", 0.1667, 0.6667, 0.1241], ["C", 0.3333, 0.0, 0.1241], ["C", 0.1667, 0.1667, 0.1241], ["C", 0.3333, 0.5, 0.1241], ["C", 0.5, 0.8333, 0.1241], ["C", 0.5, 0.3333, 0.1241], ["C", 0.6667, 0.6667, 0.1241], ["C", 0.8333, 0.0, 0.1241], ["C", 0.6667, 0.1667, 0.1241], ["C", 0.8333, 0.5, 0.1241], ["C", 0.0, 0.8333, 0.1241], ["C", 0.0, 0.3333, 0.1241], ["Si", 0.1667, 0.6667, 0.1654], ["Si", 0.3333, 0.0, 0.1654], ["Si", 0.1667, 0.1667, 0.1654], ["Si", 0.3333, 0.5, 0.1654], ["Si", 0.5, 0.8333, 0.1654], ["Si", 0.5, 0.3333, 0.1654], ["Si", 0.6667, 0.6667, 0.1654], ["Si", 0.8333, 0.0, 0.1654], ["Si", 0.6667, 0.1667, 0.1654], ["Si", 0.8333, 0.5, 0.1654], ["Si", 0.0, 0.8333, 0.1654], ["Si", 0.0, 0.3333, 0.1654], ["C", 1.0, 0.5, 0.1791], ["C", 0.1667, 0.8333, 0.1791], ["C", 0.0, 0.0, 0.1791], ["C", 0.1667, 0.3333, 0.1791], ["C", 0.3333, 0.6667, 0.1791], ["C", 0.3333, 0.1667, 0.1791], ["C", 0.5, 0.5, 0.1791], ["C", 0.6667, 0.8333, 0.1791], ["C", 0.5, 1.0, 0.1791], ["C", 0.6667, 0.3333, 0.1791], ["C", 0.8333, 0.6667, 0.1791], ["C", 0.8333, 0.1667, 0.1791], ["Si", 1.0, 0.5, 0.2205], ["Si", 0.1667, 0.8333, 0.2205], ["Si", 0.0, 0.0, 0.2205], ["Si", 0.1667, 0.3333, 0.2205], ["Si", 0.3333, 0.6667, 0.2205], ["Si", 0.3333, 0.1667, 0.2205], ["Si", 0.5, 0.5, 0.2205], ["Si", 0.6667, 0.8333, 0.2205], ["Si", 0.5, 1.0, 0.2205], ["Si", 0.6667, 0.3333, 0.2205], ["Si", 0.8333, 0.6667, 0.2205], ["Si", 0.8333, 0.1667, 0.2205], ["C", 0.1667, 0.6667, 0.2343], ["C", 0.3333, 0.0, 0.2343], ["C", 0.1667, 0.1667, 0.2343], ["C", 0.3333, 0.5, 0.2343], ["C", 0.5, 0.8333, 0.2343], ["C", 0.5, 0.3333, 0.2343], ["C", 0.6667, 0.6667, 0.2343], ["C", 0.8333, 0.0, 0.2343], ["C", 0.6667, 0.1667, 0.2343], ["C", 0.8333, 0.5, 0.2343], ["C", 0.0, 0.8333, 0.2343], ["C", 0.0, 0.3333, 0.2343], ["H", 0.1667, 0.6667, 0.2578], ["H", 0.3333, 0.0, 0.2578], ["H", 0.1667, 0.1667, 0.2578], ["H", 0.3333, 0.5, 0.2578], ["H", 0.5, 0.8333, 0.2578], ["H", 0.5, 0.3333, 0.2578], ["H", 0.6667, 0.6667, 0.2578], ["H", 0.8333, 0.0, 0.2578], ["H", 0.6667, 0.1667, 0.2578], ["H", 0.8333, 0.5, 0.2578], ["H", 0.0, 0.8333, 0.2578], ["H", 0.0, 0.3333, 0.2578], ["O", 0.1104, 0.1049, 0.9181], ["O", 0.5599, 0.4458, 0.6949], ["O", 0.8478, 0.9624, 0.8905], ["Si", 0.3545, 0.131, 0.7922], ["Al", 0.5666, 0.2583, 0.8831], ["Si", 0.1484, 0.1613, 0.951], ["O", 0.0002, 0.0958, 0.7411], ["O", 0.4072, 0.035, 0.7743], ["Si", 0.4601, 0.5137, 0.7071], ["O", 0.9978, 0.5153, 0.6336], ["N", 0.1407, 0.4852, 0.9128], ["O", 0.5836, 0.8859, 0.9126], ["Si", 0.815, 0.9296, 0.6623], ["Al", 0.9993, 0.6755, 0.9485], ["N", 0.9435, 0.8617, 0.7835], ["O", 0.3023, 0.6275, 0.964], ["O", 0.7426, 0.0219, 0.6746], ["Si", 0.8393, 0.6648, 0.7738], ["O", 0.4802, 0.2706, 0.8072], ["N", 0.2941, 0.1423, 0.9619], ["O", 0.5397, 0.4985, 0.8492], ["O", 0.0322, 0.6697, 0.9128], ["O", 0.7651, 0.3916, 0.7149], ["N", 0.653, 0.6754, 0.9142], ["Si", 0.5144, 0.1922, 0.6489], ["O", 0.5326, 0.9314, 0.7376], ["O", 0.8627, 0.3936, 0.917], ["Al", 0.224, 0.4933, 0.7424], ["Al", 0.0058, 0.4861, 0.7729], ["Si", 0.9322, 0.4566, 0.704], ["O", 0.6512, 0.3299, 0.6333], ["O", 0.9585, 0.9852, 0.6389], ["O", 0.9644, 0.623, 0.7718], ["Si", 0.5164, 0.4871, 0.9212], ["N", 0.1585, 0.3262, 0.9627], ["O", 0.8155, 0.1892, 0.9609], ["Si", 0.3308, 0.503, 0.6478], ["Si", 0.0085, 0.2734, 0.6592], ["Si", 0.5181, 0.9866, 0.9212], ["N", 0.2261, 0.0117, 0.818], ["O", 0.6837, 0.3336, 0.963], ["O", 0.8557, 0.6564, 0.637], ["Si", 0.7466, 0.2666, 0.9381], ["Si", 0.0052, 0.5177, 0.8997], ["Al", 0.8524, 0.3639, 0.8416], ["N", 0.1852, 0.5146, 0.78], ["O", 0.4172, 0.8044, 0.786], ["O", 0.3077, 0.6618, 0.7266], ["O", 0.0971, 0.0151, 0.866], ["O", 0.2023, 0.1109, 0.7121], ["N", 0.8761, 0.8939, 0.6966], ["O", 0.0349, 0.1729, 0.6823], ["O", 0.3444, 0.4171, 0.913], ["Si", 0.9954, 0.6487, 0.6508], ["Si", 0.0245, 0.0811, 0.8874], ["O", 0.2593, 0.1664, 0.7692], ["O", 0.3151, 0.5263, 0.8655], ["Si", 0.9061, 0.9919, 0.7681], ["N", 0.9987, 0.5228, 0.8626], ["O", 0.3629, 0.1727, 0.6363], ["O", 0.4643, 0.4872, 0.6338], ["O", 0.8111, 0.1816, 0.8398], ["Si", 0.4724, 0.6016, 0.8484], ["Si", 0.1654, 0.4834, 0.949], ["N", 0.3317, 0.4027, 0.7325], ["Si", 0.2435, 0.0071, 0.8567], ["Si", 0.1099, 0.692, 0.847], ["Si", 0.5919, 0.3179, 0.7069], ["Si", 0.7457, 0.7857, 0.7242], ["O", 0.4305, 0.6188, 0.8157], ["O", 0.6881, 0.8259, 0.9652], ["O", 0.4502, 0.8504, 0.6852], ["O", 0.9583, 0.3593, 0.6807], ["O", 0.6856, 0.3537, 0.8511], ["Si", 0.0629, 0.878, 0.8084], ["Si", 0.2223, 0.4149, 0.8907], ["O", 0.1589, 0.8267, 0.9655], ["O", 0.7832, 0.671, 0.7408], ["O", 0.5883, 0.7595, 0.8636], ["O", 0.9838, 0.6102, 0.6855], ["O", 0.754, 0.8885, 0.7521], ["Si", 0.3135, 0.2342, 0.7365], ["O", 0.005, 0.0291, 0.967], ["N", 0.1643, 0.3601, 0.6378], ["O", 0.021, 0.4523, 0.7335], ["O", 0.5178, 0.0393, 0.6366], ["O", 0.4797, 0.995, 0.9624], ["O", 0.5671, 0.3836, 0.9076], ["O", 0.6564, 0.0706, 0.7882], ["O", 0.0908, 0.2552, 0.8792], ["Si", 0.4615, 0.7858, 0.716], ["O", 0.2216, 0.6824, 0.8256], ["O", 0.2043, 0.8421, 0.8655], ["N", 0.5396, 0.5253, 0.9595], ["O", 0.3505, 0.5109, 0.6818], ["O", 0.338, 0.6494, 0.6346], ["Al", 0.5796, 0.0194, 0.6753], ["O", 0.349, 0.9298, 0.9163], ["Si", 0.3091, 0.6482, 0.8005], ["Si", 0.0306, 0.0632, 0.7074], ["Al", 0.3073, 0.9861, 0.9483], ["O", 0.7202, 0.5621, 0.7975], ["O", 0.8777, 0.3477, 0.799], ["Si", 0.6751, 0.8235, 0.8941], ["O", 0.0034, 0.7349, 0.8278], ["O", 0.0284, 0.5177, 0.9646], ["O", 0.1374, 0.7975, 0.6377], ["O", 0.4765, 0.2524, 0.7337], ["O", 0.9097, 0.1003, 0.7933], ["O", 0.3944, 0.1315, 0.8691], ["O", 0.6875, 0.8224, 0.6381], ["Al", 0.6086, 0.4291, 0.8235], ["Si", 0.6962, 0.6892, 0.9505], ["N", 0.8449, 0.6821, 0.9631], ["Si", 0.8089, 0.1657, 0.8047], ["Si", 0.5052, 0.9599, 0.7713], ["N", 0.5538, 0.1793, 0.6832], ["N", 0.6237, 0.1603, 0.9127], ["O", 0.8785, 0.1968, 0.6345], ["N", 0.5686, 0.6992, 0.7139]]}, "definitions": "The barrier for holes is the channel's valence edge less the insulator's, and that for electrons is the insulator's conduction edge less the channel's. By our own rule, the glass's valence edge passes over one filled level for every 20 anions, which in oxides usually puts it 0.2 to 0.7 eV under the highest, and with nitrogen can put it further. Its conduction edge passes over up to as many empty levels that are spread over fewer than ten atoms.", "run_times": ["r²SCAN and HSE06 on the channel's crystal (8 atoms): 8 s on 16 vCPUs (Intel Xeon).", "melt, quench and vibrations of the glass with PET-MAD, 6 runs (120 atoms): 2,501 to 3,074 s each on 4 vCPUs (AMD EPYC).", "r²SCAN relaxation of the glass in the DFT code, 6 runs (120 atoms): 108 to 483 s each on 16 vCPUs (AMD EPYC, Intel Xeon).", "levels of the glass in the DFT code, once with HSE06 and twice with dielectric-dependent PBE0, 6 runs (120 atoms): 172 to 740 s each on 16 vCPUs (AMD EPYC, Intel Xeon).", "melt and quench of the insulator on the channel with PET-MAD, 10 runs (288 atoms): 874 to 2,252 s each on 16 vCPUs (AMD EPYC, Intel Xeon).", "r²SCAN relaxation of the stack in the DFT code, 10 runs (384 atoms): 168 to 975 s each on 16 vCPUs (AMD EPYC, Intel Xeon)."]}